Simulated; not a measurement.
{"formula": "NbPd2Al3", "space_group": "P4/mmm", "property": "relaxed structure and formation energy", "method": {"name": "r²SCAN", "program": "dft", "known_error": "On alloys and other crystals with few anions or none in our tests, it missed measured formation enthalpies by 0.05 eV per atom and volumes by 1.5% on average. Its competing phases and elements may have used any of our builds. Put on one zero, their energies agreed within 0.13 meV per atom in nine of ten, but about one magnetic run in fifty ended in another state."}, "notes": ["A learned potential took the relaxation's first steps, and DFT finished it. No distortion of lower symmetry was looked for, except any that an order of spins or orbitals brings, so the crystal may be unstable against one.", "The hull is built from a list of measured and predicted phases of these elements, in the same method. Most of those were relaxed by a learned potential and then loosely by DFT, which in a few left the potential's cell as it was.", "In our tests the cohesive energies of 22 transition metals missed by 0.4 eV per atom on average, and a compound carries its elements' errors in proportion.", "The states at the Fermi level are averaged over about 0.1 eV.", "A label such as Al1 counts that element's sites, in the structure's order.", "The formation energy is relative to bcc Nb, fcc Pd (ferromagnetic in r²SCAN, unlike the real metal; the moments lower that metal by about 10 meV per Pd atom) and fcc Al.", "Our list of phases has no other structure of this formula, so none was compared."], "values": {"formation_energy_eV_per_atom": -0.721, "energy_above_hull_meV_per_atom": 62, "cohesive_energy_eV_per_atom": 4.96, "band_gap_eV": 0.0, "states_at_fermi_level_per_eV_per_atom": 0.28, "unenhanced_sommerfeld_coefficient_mJ_per_K2_per_mol_of_atoms": 0.67, "density_g_per_cm3": 7.13, "volume_Å3_per_atom": 15.01, "magnetic_order": "none", "dimensions_of_bonding": 3, "is_polar": false, "nearest_neighbours_Å": {"Pd–Al": 2.62, "Nb–Al": 2.87}, "neighbours": {"Nb": "8 Al at 2.87 Å and 4 Nb at 2.96 Å [cuboctahedron]", "Pd": "8 Al (4 at 2.62 and 4 at 2.64 Å) and 4 Pd at 2.96 Å", "Al1": "8 Pd at 2.64 Å and 4 Al at 2.96 Å", "Al2": "4 Pd at 2.62 Å, 4 Nb at 2.87 Å and 4 Al at 2.96 Å"}, "shortest_distances_of_other_pairs_Å": {"Nb–Pd": 3.54}, "lowest_mixture_of_other_formulas": [{"formula": "PdAl", "space_group": "P2_13", "share_of_atoms": 0.5, "formation_energy_eV_per_atom": -0.926, "structure_is_from": "the Materials Project"}, {"formula": "Nb2PdAl3", "space_group": "P6_3/mmc", "share_of_atoms": 0.5, "formation_energy_eV_per_atom": -0.64, "structure_is_from": "OQMD"}], "energy_above_that_mixture_meV_per_atom": 62}, "structure": {"cell": {"a": 2.955, "c": 10.311}, "sites": [["Nb", "1a", 0, 0, 0], ["Pd", "2g", 0, 0, 0.343], ["Al", "1d", 0.5, 0.5, 0.5], ["Al", "2h", 0.5, 0.5, 0.1904]], "relaxed_in": "r²SCAN", "before_relaxation": {"source": "a calculated one from the Alexandria database", "space_group": "P4/mmm", "cell": {"a": 2.964, "c": 10.456}, "sites": [["Nb", "1a", 0, 0, 0], ["Pd", "2g", 0, 0, 0.3427], ["Al", "1d", 0.5, 0.5, 0.5], ["Al", "2h", 0.5, 0.5, 0.1892]]}}, "notes_on_the_results": {"notes": ["No lower state came from starting with parallel or opposed spins."]}, "run_times": {"relaxation_and_ground_state": ["The learned potential PET-MAD, first guess at the structure, which DFT may not use (6 atoms): 13 s on 4 vCPUs (AMD EPYC).", "r²SCAN single point, 11 runs: from 5 s (6 atoms, 392 k-points, light settings) to 34 s (12 atoms, 196 k-points, spin-polarised, light settings) on 4 vCPUs, summing to 2.3 min.", "r²SCAN relaxation (6 atoms, 400 k-points, 5 steps): 12 s on 4 vCPUs (AMD EPYC).", "r²SCAN relaxation (6 atoms, 972 k-points, 6 steps): 9 s on 16 vCPUs (AMD EPYC).", "r²SCAN single point with band energies (6 atoms, 484 k-points, bands at 241 k-points): 11 s on 4 vCPUs (AMD EPYC).", "Together these used 14 vCPU-minutes."]}}